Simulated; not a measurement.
{"formula": "Ti2Nb", "space_group": "Pmmn", "property": "orbital make-up of the electronic states", "method": {"name": "r²SCAN, with Löwdin's projections of the states", "program": "our DFT code", "known_error": "In our tests on 61 crystals, our DFT code and VASP agreed within 0.05 eV on a centre and 1 point on a share nine times in ten, but another choice of orbitals often changes a share by 10 to 60% of itself, and typically moves a centre by 0.1 eV, or by 0.3 for an early metal's d and 0.7 for a metal's p."}, "notes": ["Our DFT code projects the states on free atoms' orbitals, made orthogonal by Löwdin's method, and our own script averages over energy, so counts and shares are approximate.", "A shell's centre is the mean energy of the middle 80% of its filled states, over all its element's atoms, and its marks are the means around their 10% and 90% points. Its count includes its share of the bonds, so a formally empty shell has one too.", "Energies are from the Fermi level, and states are counted down to −17 eV. A shell may have gaps between its marks, so its centre is a mean and needn't be a level. Weight in a distant band can pull a mark far out, and the centre too.", "Densities of states are of both spins, and are converged to about 5%, except beside narrow peaks and in dips. Those at the Fermi level are averaged over about 0.1 eV, so beside a steep edge they take in its tail.", "The rest of the states lies in shells that aren't named, such as most elements' outer s, or in no orbital, as between the atoms. Most metals' empty p shells aren't projected on, so their neighbours' counts and shares take in part of that weight."], "caution": "The crystal's structure or ground state is in some doubt; see the notes after the results.", "structure": {"origin_choice": 2, "cell": {"a": 4.691, "b": 8.348, "c": 5.384}, "sites": [["Ti", "2a", 0.25, 0.25, 0.1128], ["Ti", "2b", 0.25, 0.75, 0.6215], ["Ti", "4e", 0.25, 0.085, 0.5969], ["Nb", "4e", 0.25, 0.5813, 0.1309]], "relaxed_in": "r²SCAN", "starting_structure": "a calculated one from the Open Quantum Materials Database"}, "values": {"filled_shells": {"Ti 3d": {"electrons_per_atom": 2.9, "centre_eV": -1.33, "lower_mark_eV": -2.7, "upper_mark_eV": -0.3}, "Nb 4d": {"electrons_per_atom": 4.5, "centre_eV": -1.68, "lower_mark_eV": -3.0, "upper_mark_eV": -0.4}}, "states_at_the_fermi_level_per_eV_per_atom": 0.92, "mean_states_per_eV_per_atom_in_ranges_from_the_fermi_level": {"−1.5 to 0 eV": 1.37, "−0.3 to 0 eV": 1.2, "0 to 0.3 eV": 0.97, "0 to 1.5 eV": 1.3}, "shares_at_the_fermi_level_percent": {"Ti 3d": 60, "Nb 4d": 28, "the rest": 12}, "states_at_the_fermi_level_per_eV_per_atom_of_its_element": {"Ti 3d": 0.83, "Nb 4d": 0.76}}, "ground_state": {"method": "r²SCAN", "program": "our DFT code", "energy_above_hull_meV_per_atom": 83, "magnetic_order": "antiferromagnetic", "kind_of_order_is_decided_in_this_method": false}, "notes_on_the_results": {"notes": ["Within 1.5 eV of the Fermi level the density of states, per eV and atom and averaged over about 0.1 eV, is highest (1.73) at the upper end of that range. Within 1.5 eV of the Fermi level it is lowest (0.88) at +0.05 eV.", "The remaining notes are on the crystal's structure and ground state.", "Another structure of this formula, one from OQMD in space group P2_1/m, lies 22 meV per atom below the crystal.", "The magnetic order is undecided, since the lowest states are too close to rank with confidence. DFT often gives a metal weak moments that the real one lacks, so this one's may not be real."]}, "run_times": {"this_property": ["Our DFT code, r²SCAN single point with density of states (24 atoms, 160 k-points, 672-point k-mesh for the density of states, spin-polarised): 8.8 min on 16 vCPUs (Intel Xeon)."]}}